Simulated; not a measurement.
{"formula": "SrPtZn11", "space_group": "C2/m", "property": "orbital make-up of the electronic states", "method": {"name": "r²SCAN, with Löwdin's projections of the states", "program": "our DFT code", "known_error": "In our tests on 61 crystals, our DFT code and VASP agreed within 0.05 eV on a centre and 1 point on a share nine times in ten, but another choice of orbitals often changes a share by 10 to 60% of itself, and typically moves a centre by 0.1 eV, or by 0.3 for an early metal's d and 0.7 for a metal's p."}, "notes": ["Our DFT code projects the states on free atoms' orbitals, made orthogonal by Löwdin's method, and our own script averages over energy, so counts and shares are approximate.", "A shell's centre is the mean energy of the middle 80% of its filled states, over all its element's atoms, and its marks are the means around their 10% and 90% points. Its count includes its share of the bonds, so a formally empty shell has one too.", "In our tests against measurement (in arXiv:1505.05245 and arXiv:2007.11150), r²SCAN put the d states of Zn and Cd 1.6 to 3.2 eV too high.", "Energies are from the Fermi level, and states are counted down to −12 eV, or −17 for Zn 3d. A shell may have gaps between its marks, so its centre is a mean and needn't be a level. Weight in a distant band can pull a mark far out, and the centre too.", "Densities of states are of both spins, and are converged to about 5%, except beside narrow peaks and in dips. Those at the Fermi level are averaged over about 0.1 eV, so beside a steep edge they take in its tail.", "The empty d shell of Sr is projected on for the shares, and not for the counts.", "The d shell of Sr is wide enough to take in part of the neighbours' states, so its weight at the Fermi level can be too high.", "These states are calculated without spin–orbit coupling, which would split Pt 5d."], "caution": "Some of these results are doubtful; see the notes after them.", "values": {"filled_shells": {"Pt 5d": {"electrons_per_atom": 9.4, "centre_eV": -3.71, "lower_mark_eV": -5.9, "upper_mark_eV": -2.1}, "Zn 3d": {"electrons_per_atom": 10.0, "centre_eV": -7.65, "lower_mark_eV": -8.3, "upper_mark_eV": -7.1}}, "states_at_the_fermi_level_per_eV_per_atom": 0.33, "mean_states_per_eV_per_atom_in_ranges_from_the_fermi_level": {"−1.5 to 0 eV": 0.34, "−0.3 to 0 eV": 0.37, "0 to 0.3 eV": 0.32, "0 to 1.5 eV": 0.25}, "shares_at_the_fermi_level_percent": {"Sr 4d": 20, "Pt 5d": 6, "Zn 3d": 2, "the rest": 71}, "states_at_the_fermi_level_per_eV_per_atom_of_its_element": {"Sr 4d": 0.88, "Pt 5d": 0.28, "Zn 3d": 0.008}}, "structure": {"cell": {"a": 5.111, "b": 12.836, "c": 6.821, "beta": 111.65}, "sites": [["Sr", "2a", 0, 0, 0], ["Pt", "2c", 0, 0, 0.5], ["Zn", "2d", 0, 0.5, 0.5], ["Zn", "4e", 0.25, 0.25, 0], ["Zn", "8j", 0.1159, 0.3822, 0.2305], ["Zn", "8j", 0.1692, 0.1772, 0.3582]], "relaxed_in": "r²SCAN", "starting_structure": "a calculated one from the Alexandria database"}, "ground_state": {"method": "r²SCAN", "program": "our DFT code", "energy_above_hull_meV_per_atom": 70, "magnetic_order": "none"}, "notes_on_the_results": {"notes": ["Within 1.5 eV of the Fermi level the density of states, per eV and atom and averaged over about 0.1 eV, is highest (0.39) at −0.15 eV. Within 1.5 eV of the Fermi level it is lowest (0.21) at +1.40 eV.", "The rest of the states lies in shells that aren't named, such as most elements' outer s, or in no orbital, as between the atoms. At the Fermi level it is so large that the named shells are a poor description. Most metals' empty p shells aren't projected on, so their neighbours' counts and shares take in part of that weight."]}, "run_times": {"this_property": ["Our DFT code, r²SCAN single point with density of states, 2 runs (13 atoms, 384 k-points, 2,475-point k-mesh for the density of states): 71 to 73 s each on 16 vCPUs (AMD EPYC).", "Of these, the runs added for the analysis of the shells (methods run: r²SCAN) used 19 vCPU-minutes.", "Of these, the runs added for the analysis of the Fermi level (methods run: r²SCAN) used 19 vCPU-minutes.", "A calculation may also rest on runs that weren't added for it."]}}